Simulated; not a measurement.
{"formula": "CaV2O6", "space_group": "C2/m", "property": "electronic permittivity and Born charges", "method": {"name": "HSE06 perturbation theory, with the ions held, on the structure from r²SCAN", "program": "dft", "known_error": "In our tests of HSE06 on 19 crystals without moments, the electronic permittivity was typically 2% from the measured one, and at worst 35% too low."}, "notes": ["The indices and the reflectance, at normal incidence, hold well below the gap and above the vibrations, and the polarisability is by Clausius and Mossotti's relation. A single permittivity is a mean over directions, and the single index and the reflectance follow from the mean electronic permittivity. The principal indices are listed lowest first, and the birefringence is their spread.", "Tensors have x along a and y in the plane of a and b, and a Born tensor is that of the atom at its site's listed position, with a row for each direction of the field. An element's sites are numbered in the structure's order.", "The structure's stability wasn't tested in HSE06.", "The remaining notes are on the crystal's structure and ground state.", "A crystal with this formula and space group has been made, but this one began from another, predicted structure, and needn't have the same arrangement of atoms.", "In our tests on thirteen oxides of pentavalent V, the gap in r²SCAN was from 13% narrower than the measured one to 30% wider, and more often wider."], "values": {"electronic_permittivity": 4.29, "refractive_index": 2.07, "principal_refractive_indices": [1.911, 2.099, 2.196], "birefringence": 0.285, "reflectance_below_the_gap": 0.122, "electronic_polarisability_Å3_per_formula_unit": 13.8, "electronic_permittivity_tensor": [[4.39, 0, 0.11], [0, 4.82, 0], [0.11, 0, 3.67]], "born_charges_e": [{"site": "Ca", "mean": 2.86, "tensor": [[2.91, 0, -0.59], [0, 2.36, 0], [0.5, 0, 3.31]]}, {"site": "V", "mean": 5.14, "tensor": [[5.31, 0, 0.85], [0, 6.5, 0], [0.25, 0, 3.6]]}, {"site": "O1", "mean": -1.88, "tensor": [[-3.53, 0, 0.29], [0, -0.88, 0], [0.21, 0, -1.23]]}, {"site": "O2", "mean": -2.69, "tensor": [[-1.51, 0, 0.46], [0, -5.4, 0], [0.58, 0, -1.16]]}, {"site": "O3", "mean": -2.0, "tensor": [[-1.73, 0, -1.3], [0, -1.39, 0], [-1.28, 0, -2.87]]}]}, "structure": {"cell": {"a": 9.358, "b": 3.579, "c": 7.126, "beta": 111.8}, "sites": [["Ca", "2a", 0, 0, 0], ["V", "4i", 0.1883, 0, 0.6384], ["O", "4i", 0.0308, 0, 0.6928], ["O", "4i", 0.3026, 0, 0.4349], ["O", "4i", 0.3318, 0, 0.8645]], "relaxed_in": "r²SCAN", "starting_structure": "a calculated one from the Alexandria database"}, "ground_state": {"method": "r²SCAN", "program": "dft", "energy_above_hull_meV_per_atom": 7, "magnetic_order": "none"}, "notes_on_the_results": {"notes": ["The remaining notes are on the crystal's structure and ground state.", "The crystal lies 7 meV per atom above another structure of this formula, one from the Materials Project in space group C2/m too but 14% larger in volume."]}, "run_times": {"this_property": ["HSE06 single point (9 atoms, 24 k-points): 9 s on 16 vCPUs (AMD EPYC).", "HSE06 DFPT permittivity and Born charges with their ground state (9 atoms, 24 k-points, 24-point k-mesh for the field's response in a reduced basis, 384-point k-mesh for the sum of the electric susceptibility, 32-point k-mesh for the exact exchange in that response): 12 min on 32 vCPUs (AMD EPYC).", "Together these used 6.5 vCPU-hours."]}}